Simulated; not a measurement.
{"formula": "Mn5Co6Ga", "space_group": "Cmmm", "property": "orbital make-up of the electronic states", "method": {"name": "r²SCAN, with Löwdin's projections of the states", "program": "our DFT code", "known_error": "In our tests on 61 crystals, our DFT code and VASP agreed within 0.05 eV on a centre and 1 point on a share nine times in ten, but another choice of orbitals often changes a share by 10 to 60% of itself, and typically moves a centre by 0.1 eV, or by 0.3 for an early metal's d and 0.7 for a metal's p."}, "notes": ["Our DFT code projects the states on free atoms' orbitals, made orthogonal by Löwdin's method, and our own script averages over energy, so counts and shares are approximate.", "A shell's centre is the mean energy of the middle 80% of its filled states, over all its element's atoms, and its marks are the means around their 10% and 90% points. Its count includes its share of the bonds, so a formally empty shell has one too.", "Energies are from the Fermi level, and states are counted down to −12 eV, or −17 for Ga 4s and Ga 4p. A shell may have gaps between its marks, so its centre is a mean and needn't be a level. Weight in a distant band can pull a mark far out, and the centre too.", "Densities of states are of both spins, and are converged to about 5%, except beside narrow peaks and in dips. Those at the Fermi level are averaged over about 0.1 eV, so beside a steep edge they take in its tail.", "The rest of the states lies in shells that aren't named, such as most elements' outer s, or in no orbital, as between the atoms. Most metals' empty p shells aren't projected on, so their neighbours' counts and shares take in part of that weight.", "The remaining notes are on the crystal's structure and ground state.", "r²SCAN puts the magnetic metals Cr, Fe and Co too low in energy beside many of their compounds, so one that has been made can seem unstable, most of all where that element is among its competing phases.", "r²SCAN can give a metal moments that are too large, or that the real one lacks, and can choose the wrong order.", "r²SCAN's large moments on Mn made several metals' volumes over 5% too large in our tests."], "values": {"filled_shells": {"Mn 3d": {"electrons_per_atom": 5.8, "centre_eV": -2.15, "lower_mark_eV": -4.2, "upper_mark_eV": -0.6}, "Co 3d": {"electrons_per_atom": 7.9, "centre_eV": -1.8, "lower_mark_eV": -3.7, "upper_mark_eV": -0.6}, "Ga 4s": {"electrons_per_atom": 1.3, "centre_eV": -7.43, "lower_mark_eV": -9.2, "upper_mark_eV": -3.0}, "Ga 4p": {"electrons_per_atom": 2.8, "centre_eV": -3.68, "lower_mark_eV": -6.2, "upper_mark_eV": -0.9}}, "states_at_the_fermi_level_per_eV_per_atom": 0.59, "mean_states_per_eV_per_atom_in_ranges_from_the_fermi_level": {"−1.5 to 0 eV": 2.07, "−0.3 to 0 eV": 0.9, "0 to 0.3 eV": 0.56, "0 to 1.5 eV": 0.3}, "shares_at_the_fermi_level_percent": {"Co 3d": 49, "Mn 3d": 40, "Ga 4p": 2, "the rest": 9}, "states_at_the_fermi_level_per_eV_per_atom_of_its_element": {"Mn 3d": 0.57, "Co 3d": 0.57, "Ga 4s": 0.023, "Ga 4p": 0.15}}, "structure": {"cell": {"a": 4.006, "b": 12.036, "c": 5.69}, "sites": [["Mn", "2a", 0, 0, 0], ["Mn", "4i", 0, 0.333, 0], ["Mn", "4j", 0, 0.3352, 0.5], ["Co", "4l", 0, 0.5, 0.2423], ["Co", "8n", 0, 0.1683, 0.2476], ["Ga", "2d", 0, 0, 0.5]], "relaxed_in": "r²SCAN", "starting_structure": "a calculated one from the Alexandria database"}, "ground_state": {"method": "r²SCAN", "program": "our DFT code", "energy_above_hull_meV_per_atom": 53, "magnetic_order": "ferromagnetic"}, "notes_on_the_results": {"notes": ["Within 1.5 eV of the Fermi level the density of states, per eV and atom and averaged over about 0.1 eV, is highest (3.64) at −1.10 eV. It stays above half of that from −1.53 to −0.73 eV, which reaches beyond those 1.5 eV. Within 1.5 eV of the Fermi level it is lowest (0.17) at +0.95 eV."]}, "run_times": {"this_property": ["Our DFT code, r²SCAN single point with density of states (12 atoms, 486 k-points, 3,468-point k-mesh for the density of states, spin-polarised): 2.0 min on 16 vCPUs (AMD EPYC)."]}}